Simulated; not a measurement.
{"formula": "Sr4Cu6F19", "space_group": "I23", "property": "band gap", "method": {"name": "HSE06, without phonons or spin–orbit coupling", "program": "dft", "known_error": "In our tests HSE06 and r²SCAN disagreed on which magnets are half-metals, as on Co₂MnSi and Co₂FeSi, and we have no test of one spin's gap against measurement."}, "notes": ["HSE06 exaggerates a metal's splitting of the spins, and can make a half-metal of one that really has no such gap, or no moments.", "The calculation keeps the crystal's symmetry, so it could miss a gap that needs orbitals or charges to order, or atoms to pair.", "The remaining notes are on the crystal's structure and ground state.", "Without a U, r²SCAN can turn an insulating oxide or halide with moments into a metal.", "r²SCAN can give a metal moments that are too large, or that the real one lacks, and can choose the wrong order."], "structure": {"cell": {"a": 9.042}, "sites": [["Sr", "8c", 0.1612, 0.1612, 0.1612], ["Cu", "12e", 0.1697, 0.5, 0], ["F", "2a", 0, 0, 0], ["F", "12d", 0.331, 0, 0], ["F", "24f", 0.0513, 0.2961, 0.6861]], "relaxed_in": "r²SCAN", "starting_structure": "a calculated one from the Alexandria database"}, "values": {"band_gap_eV": 0.0, "gap_of_one_spin_eV": 6.61, "sizes_of_the_largest_moments_within_atomic_spheres_μB": {"Cu": 0.7}}, "ground_state": {"method": "r²SCAN", "program": "dft", "energy_above_hull_meV_per_atom": 41, "band_gap_eV": 0.0, "magnetic_order": "ferromagnetic"}, "notes_on_the_results": {"notes": ["It is a half-metal in HSE06: the majority spin has a gap of 6.61 eV, with the Fermi level about 4.2 eV above the gap's lower edge.", "In r²SCAN it is a half-metal too.", "The remaining notes are on the crystal's structure and ground state.", "The ground state's Fermi level lies about 0.2 eV above a gap of about 0.7 eV, with 1 electron between them for every 29 atoms."]}, "run_times": {"this_property": ["HSE06 single point with band energies, 2 runs (29 atoms, 4×4×4 k-mesh, bands at 4 k-points, spin-polarised): 3.5 to 3.7 min each on 32 vCPUs (Intel Xeon).", "PBEsol+U single point, 2 runs (29 atoms, 2×2×2 k-mesh, spin-polarised): 12 to 15 s each on 4 vCPUs (Intel Xeon).", "PBEsol+U search for the lowest filling of the orbitals (29 atoms, 2×2×2 k-mesh, spin-polarised, light settings): 2.2 min on 4 vCPUs (Intel Xeon).", "Together these used 4.0 vCPU-hours."]}}